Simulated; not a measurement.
{"formula": "ScHfCu2Sn2", "space_group": "P3m1", "property": "Bader charges", "method": {"name": "r²SCAN, with Bader's analysis of the density", "program": "our DFT code", "known_error": "In our tests on over 100 crystals, our DFT code's and VASP's mean charges of an element differed by 0.01 e in the median, and by about 0.3 e at most, in perchlorates, where our DFT code's match a calculation with all the electrons."}, "notes": ["Sites are numbered by element in the order of the structure's list, and are given only where an element's atoms differ by 0.05 e or more.", "A Bader charge is not an oxidation state: in a salt it's usually smaller, and in an alloy it also counts how the atoms share the space.", "Our own script averages the atoms' charges, and gives any maximum of the density on a bond between two like atoms of a non-metal or metalloid to those atoms.", "Electrons between the atoms, as in an electride, count as an atom's unless the density has a maximum there.", "The values leave out spin–orbit coupling."], "structure": {"cell": {"a": 4.41, "c": 6.665}, "sites": [["Sc", "1a", 0, 0, 0], ["Hf", "1a", 0, 0, 0.4994], ["Cu", "1b", "1/3", "2/3", 0.1754], ["Cu", "1c", "2/3", "1/3", 0.6624], ["Sn", "1b", "1/3", "2/3", 0.7617], ["Sn", "1c", "2/3", "1/3", 0.2569]], "relaxed_in": "r²SCAN", "starting_structure": "a calculated one from the Open Quantum Materials Database"}, "values": {"mean_charges_e": {"Sc": 1.48, "Hf": 1.34, "Cu": -0.63, "Sn": -0.78}, "charges_of_unlike_sites_e": {"Cu1": -0.59, "Cu2": -0.67}, "mean_basin_volumes_Å3": {"Sc": 11.8, "Hf": 16.4, "Cu": 16.6, "Sn": 25.4}}, "ground_state": {"method": "r²SCAN", "program": "our DFT code", "energy_above_hull_meV_per_atom": 14, "magnetic_order": "none"}, "run_times": {"this_property": ["Our DFT code, r²SCAN single point with Bader charges (6 atoms, 972 k-points): 40 s on 4 vCPUs (AMD EPYC)."]}}